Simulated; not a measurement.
{"formula": "C12H21NO4", "space_group": "P1", "property": "Bader charges", "method": {"name": "r²SCAN+rVV10, with Bader's analysis of the density", "program": "our DFT code", "known_error": "In our tests on over 100 crystals, our DFT code's and VASP's mean charges of an element differed by 0.01 e in the median, and by about 0.3 e at most, in perchlorates, where our DFT code's match a calculation with all the electrons."}, "notes": ["Sites are numbered by element in the order of the structure's list, and are given only where an element's atoms differ by 0.05 e or more.", "A Bader charge is not an oxidation state: in a salt it's usually smaller, and in an alloy it also counts how the atoms share the space.", "Our own script averages the atoms' charges, and gives any maximum of the density on a bond between two like atoms of a non-metal or metalloid to those atoms.", "The remaining notes are on the crystal's structure and ground state.", "In a crystal of molecules, the gap in r²SCAN+rVV10 was typically 35 to 45% narrower than by G₀W₀ in our tests."], "values": {"mean_charges_e": {"C": 0.42, "H": 0.05, "O": -1.19, "N": -1.3}, "charges_of_unlike_sites_e": {"C1": 2.16, "C2": -0.01, "C3": -0.02, "C4": -0.03, "C5": 0.44, "C6": -0.02, "C7": 0.38, "C8": 1.66, "C9": -0.02, "C10": 0.44, "C11": -0.03, "C12": -0.02, "C13": -0.01, "C14": 2.15, "C15": 0.44, "C16": 0.37, "C17": 0.07, "C18": 0.01, "C19": -0.02, "C20": -0.02, "C21": 0.07, "C22": 0.01, "C23": 0.43, "C24": 1.66, "H1": 0.01, "H2": 0.01, "H3": 0.05, "H4": 0.02, "H5": 0.04, "H6": 0.02, "H7": 0.0, "H8": 0.03, "H9": 0.02, "H10": 0.06, "H11": 0.02, "H12": 0.03, "H13": 0.08, "H14": 0.03, "H15": 0.05, "H16": 0.01, "H17": -0.01, "H18": 0.02, "H19": 0.02, "H20": 0.0, "H21": 0.01, "H22": 0.02, "H23": 0.06, "H24": 0.07, "H25": 0.02, "H26": 0.01, "H27": 0.08, "H28": 0.52, "H29": 0.01, "H30": 0.0, "H31": 0.02, "H32": 0.0, "H33": -0.01, "H34": 0.01, "H35": 0.06, "H36": 0.51, "H37": 0.03, "H38": 0.04, "H39": 0.02, "H40": 0.0, "H41": 0.03, "H42": 0.01, "O1": -1.25, "O2": -1.16, "O3": -1.07, "O4": -1.16, "O5": -1.09, "O6": -1.27, "O7": -1.23, "O8": -1.27}, "mean_basin_volumes_Å3": {"C": 7.6, "H": 6.7, "O": 16.4, "N": 13.3}}, "structure": {"cell": {"a": 5.985, "b": 10.873, "c": 11.296, "alpha": 118.14, "beta": 99.38, "gamma": 93.7}, "sites": [["C", "1a", 0, 0, 0], ["C", "1a", -0.0145, 0.4542, 0.4638], ["C", "1a", -0.0092, 0.6277, 0.707], ["C", "1a", 0.0666, 0.5826, 0.0057], ["C", "1a", 0.1324, 0.5372, 0.6086], ["C", "1a", 0.1829, 0.2956, 0.0609], ["C", "1a", 0.2435, 0.9075, 0.2078], ["C", "1a", 0.2477, 0.7763, 0.468], ["C", "1a", 0.2489, 0.4398, 0.651], ["C", "1a", 0.315, 0.1984, 0.0961], ["C", "1a", 0.33, 0.1222, 0.6777], ["C", "1a", 0.4527, 0.1149, 0.9914], ["C", "1a", 0.4709, 0.2802, 0.2384], ["C", "1a", 0.4544, 0.7333, 0.7069], ["C", "1a", 0.5008, 0.8257, 0.5487], ["C", "1a", 0.539, 0.6946, 0.4191], ["C", "1a", 0.5801, 0.1037, 0.6763], ["C", "1a", 0.6127, 0.9626, 0.5595], ["C", "1a", 0.6873, 0.5143, 0.0432], ["C", "1a", 0.7104, 0.2211, 0.6637], ["C", "1a", 0.8289, 0.6212, 0.022], ["C", "1a", 0.8362, 0.7685, 0.144], ["C", "1a", 0.9838, 0.8909, 0.1482], ["C", "1a", 0.999, 0.0268, 0.2858], ["H", "1a", 0.0526, 0.4764, 0.9188], ["H", "1a", 0.0752, 0.3454, 0.1344], ["H", "1a", 0.0765, 0.2396, 0.957], ["H", "1a", 0.0804, 0.384, 0.3917], ["H", "1a", 0.0934, 0.6919, 0.811], ["H", "1a", 0.157, 0.5834, 0.0983], ["H", "1a", 0.171, 0.6548, -0.0134], ["H", "1a", 0.1177, 0.3583, 0.6397], ["H", "1a", 0.3058, 0.3793, 0.0691], ["H", "1a", 0.2948, 0.8241, 0.2286], ["H", "1a", 0.2337, 0.0408, 0.6886], ["H", "1a", 0.2442, 0.1181, 0.5826], ["H", "1a", 0.361, 0.9383, 0.159], ["H", "1a", 0.3468, 0.4968, 0.757], ["H", "1a", 0.3451, 0.0522, 0.8885], ["H", "1a", 0.3755, 0.3402, 0.3159], ["H", "1a", 0.3207, 0.225, 0.7637], ["H", "1a", 0.3628, 0.3866, 0.5829], ["H", "1a", 0.5393, 0.0448, 0.0208], ["H", "1a", 0.5152, 0.5397, 0.0523], ["H", "1a", 0.6019, 0.3543, 0.2376], ["H", "1a", 0.5841, 0.1879, -0.0106], ["H", "1a", 0.5569, 0.2094, 0.2668], ["H", "1a", 0.5705, 0.6044, 0.4331], ["H", "1a", 0.5518, 0.9594, 0.4611], ["H", "1a", 0.6704, 0.407, 0.9578], ["H", "1a", 0.6536, 0.7145, 0.3626], ["H", "1a", 0.6866, 0.9007, 0.7542], ["H", "1a", 0.661, 0.7922, 0.1444], ["H", "1a", 0.6614, 0.1107, 0.7741], ["H", "1a", 0.6455, 0.2122, 0.5632], ["H", "1a", 0.7698, 0.5149, 0.1376], ["H", "1a", 0.6914, 0.3255, 0.7429], ["H", "1a", 0.7403, 0.6184, 0.9276], ["H", "1a", 0.7965, 0.9581, 0.569], ["H", "1a", 0.7713, 0.8309, 0.952], ["H", "1a", 0.8995, 0.7675, 0.2402], ["H", "1a", 0.8398, 0.3884, 0.4633], ["H", "1a", 0.8509, 0.5592, 0.7086], ["H", "1a", 0.893, 0.214, 0.6733], ["H", "1a", 0.9173, 0.6976, 0.6724], ["H", "1a", 0.9239, 0.5265, 0.4288], ["O", "1a", 0.0615, 0.805, 0.4833], ["O", "1a", 0.1559, 0.098, 0.1094], ["O", "1a", 0.2234, 0.0306, 0.3368], ["O", "1a", 0.306, 0.6313, 0.5959], ["O", "1a", 0.2971, 0.6738, 0.3509], ["O", "1a", 0.5004, 0.7398, 0.82], ["O", "1a", 0.8732, 0.1052, 0.3417], ["O", "1a", 0.9404, 0.0006, 0.8912], ["N", "1a", 0.5512, 0.83, 0.6791], ["N", "1a", 0.9129, 0.8977, 0.0241]], "relaxed_in": "r²SCAN+rVV10", "starting_structure": "a measured one from the Crystallography Open Database"}, "ground_state": {"method": "r²SCAN+rVV10", "program": "our DFT code", "energy_above_hull_meV_per_atom": 133, "magnetic_order": "none"}, "notes_on_the_results": {"notes": ["The remaining notes are on the crystal's structure and ground state.", "Its volume ends 10% smaller than in the measured structure from which it began. The calculation leaves out thermal and zero-point expansion."]}, "run_times": {"this_property": ["Our DFT code, r²SCAN+rVV10 single point with Bader charges (76 atoms, 72 k-points): 72 s on 16 vCPUs (AMD EPYC)."]}}